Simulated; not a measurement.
{"material": "amorphous SiO₂/largely crystalline HfO₂ with an oxide layer of 50% Tm and 50% Y", "family": "dipole layers between amorphous silica and largely crystalline hafnia", "design": {"dopant": "Y", "codopant": "Tm", "share": 50}, "added_cations_1e14_per_cm2": {"Tm": 3.63, "Y": 3.63}, "method": "Learned potentials made this structure. NEP89 quenched the two films, and PET-MAD relaxed them, and then, with every mass set to 25 u, melted the middle of the stack at 5000 K, held it at 3200 K for 4.5 ps, cooled it to 1400 K in 9 ps and then to 100 K, and relaxed it. r²SCAN in our DFT code at 500 eV (PAW, Γ point, dipole correction) then relaxed it for up to 12 steps, towards 0.12 eV/Å. Atoms tagged 0 stayed where the potentials put them, and those tagged 2 moved as one body. The undoped stacks' and crystalline oxides' values were calculated beforehand in our DFT code, with the same PAW files. A threshold shift is the vacuum step of a blank, which is the same stack with a layer of HfO₂, less this stack's. The learned potential is poor for open 4f shells, so it melted Lu in place of Tm, and only the DFT relaxation tells the two apart. There Tm is trivalent, with its 4f electrons held in the core, so their levels are left out of the gap.", "check_against_measurements": "This method missed its check: for six elements, differences between mean shifts were 0.32 V off, where 0.25 was allowed and predicting no change gives 0.44. That supports a large change's direction, and not its size. The other quantities are unchecked. No measured shift was compared for Tm. Measured with Y alone, in other stacks: −0.14 V for 0.1 nm of its oxide, and −0.22 V for 0.7 nm (Zheng et al., IEEE Transactions on Electron Devices, 2022).", "limits": "There is no silicon channel, gate metal or fixed charge, and the layer was put at the interface by hand. The potentials have no explicit long-range electrostatics. PET-MAD's energies favour large dipoles more than r²SCAN's do, so it probably exaggerates differences between layers. The slab's free faces can set its gap. The melt's height is fixed by an assumed volume for each oxide, which the added thickness mostly repeats.", "note": "This is one small glass. Its step scatters from glass to glass by 0.6 to 1.2 V, depending on the layer, so only the mean of many is a prediction. A state's shares are as our DFT code divides it among the atoms, and another division would give other shares.", "caution": "Some of these results are doubtful; see the notes after them.", "zero_of_the_shifts": "The blank only adds HfO₂ to HfO₂, which should shift nothing, yet its vacuum step lies 0.26 ± 0.05 V from that of the stack with no layer, for an unknown cause. So the zero of these shifts is unsure by about that much, and those from the blank were mostly more negative than the measured ones.", "threshold_shift_of_all_cells_V": {"mean": -0.305, "standard_error": 0.077, "cells": 127, "mean_from_the_stack_with_no_layer": -0.043}, "r2SCAN": {"vacuum_step_hafnia_less_silica_eV": -1.574, "slab_gap_eV": 4.384, "highest_filled_state_shares": {"O": 0.95, "Si": 0.03, "Hf": 0.0, "Y": 0.01, "Tm": 0.01}, "lowest_empty_state_shares": {"O": 0.52, "Si": 0.02, "Hf": 0.31, "Y": 0.13, "Tm": 0.03}, "threshold_shift_V": -0.018, "largest_force_left_eV_per_angstrom": 0.044, "dopants": {"Tm": {"effective_coordination_number": 5.0, "oxygen_bond_angstrom": 2.172, "share_of_its_oxygens_on_Si": 0.65, "share_of_its_oxygens_on_Hf": 0.29}, "Y": {"effective_coordination_number": 4.94, "oxygen_bond_angstrom": 2.23, "share_of_its_oxygens_on_Si": 0.4, "share_of_its_oxygens_on_Hf": 0.6}}, "Si_O_Si_bridges": 39, "oxygens_on_one_Si": 18, "O_O_bonds": 0}, "structure_from_the_learned_potentials": {"cell_angstrom": [10.5, 10.5, 29.0], "elements": "O O O Si O Si O Si O O O Si Si O Si O Si O O Si O O O Si Si O O O Si Si O Si O Si O Si O Si O Si O O Si O Si O O O O Si O O O O O O O O O O Si O Si O Si O O O O O Si O O O O O Hf O Hf Hf Hf Hf O O O O Hf O O Hf O O Hf O O Hf O O Hf O O O Hf O O O O Hf O Hf Hf O O O Hf O Hf O Hf O Hf O O Hf O O O O O O O O O O Hf Hf O Hf O Hf O O Hf O O Y Tm Tm O Tm O O Y O O Y O O O O O Y O Tm", "tags": "00010110010111000001011011011100011010101001101101001010110000110101000111112111221121212222221222112111212122122211121211122221211211212212211211111111111111111111", "positions_angstrom": [[5.747, 2.725, 7.566], [1.735, 3.892, 5.597], [0.318, 4.396, 7.744], [6.262, 3.081, 9.072], [6.294, 5.914, 7.426], [4.366, 4.13, 13.533], [2.424, 4.426, 9.647], [0.259, 4.372, 6.116], [9.318, 0.576, 5.336], [7.409, 9.202, 13.95], [5.131, 6.697, 5.33], [10.455, 10.343, 11.072], [0.914, 4.924, 9.212], [9.106, 3.123, 15.475], [8.843, 1.992, 5.996], [10.344, 5.91, 5.713], [7.461, 5.685, 8.528], [9.013, 8.357, 5.976], [1.593, 8.544, 7.7], [4.272, 10.264, 13.125], [6.5, 4.325, 5.375], [5.495, 8.919, 9.71], [0.84, 3.74, 12.977], [5.953, 2.95, 5.977], [1.372, 8.119, 9.275], [5.129, 9.247, 12.213], [3.918, 0.04, 8.562], [10.469, 4.324, 10.395], [10.189, 4.346, 12.001], [4.122, 8.863, 8.892], [9.634, 3.344, 5.506], [9.035, 6.769, 6.178], [1.346, 0.962, 8.368], [9.377, 6.35, 13.833], [5.153, 10.409, 14.527], [6.416, 5.857, 5.797], [0.402, 8.977, 10.24], [2.049, 9.017, 6.217], [4.961, 3.729, 9.843], [10.226, 0.905, 8.399], [7.187, 6.458, 9.903], [4.352, 7.884, 7.669], [3.193, 3.701, 6.325], [0.961, 6.557, 9.263], [6.246, 9.309, 15.088], [0.735, 9.336, 5.36], [2.889, 8.422, 9.837], [9.602, 0.953, 17.977], [9.304, 1.963, 7.565], [9.01, 9.449, 13.819], [8.743, 6.346, 7.75], [9.842, 10.011, 7.672], [9.93, 5.946, 12.364], [4.4, 3.028, 5.412], [4.266, 1.124, 12.195], [3.531, 5.275, 6.806], [6.646, 1.748, 9.855], [4.229, 6.067, 10.854], [7.236, 1.981, 5.661], [2.794, 10.474, 6.325], [9.833, 9.723, 6.072], [7.792, 6.409, 5.222], [3.776, 4.566, 10.574], [7.884, 5.782, 14.051], [3.943, 6.858, 6.433], [9.715, 0.765, 9.93], [7.516, 4.09, 8.845], [9.682, 7.962, 14.172], [2.828, 7.73, 5.619], [3.059, 2.506, 7.448], [2.815, 0.906, 7.677], [9.46, 10.441, 15.032], [3.244, 0.174, 16.648], [4.092, 5.656, 17.68], [0.933, 9.219, 17.301], [2.136, 5.672, 19.48], [0.482, 5.658, 23.347], [9.227, 2.639, 20.091], [8.327, 1.466, 16.214], [0.15, 6.348, 19.787], [2.233, 8.322, 22.243], [7.481, 5.659, 23.347], [4.111, 5.526, 14.323], [9.356, 8.019, 20.176], [7.482, 6.911, 21.764], [2.239, 3.038, 20.019], [9.231, 8.322, 22.246], [4.606, 0.067, 18.944], [7.48, 4.187, 21.96], [5.728, 3.071, 22.25], [0.48, 9.437, 21.96], [9.23, 4.511, 23.775], [7.483, 0.406, 23.353], [7.479, 1.66, 21.772], [7.508, 10.296, 19.257], [0.481, 0.405, 23.354], [5.736, 9.759, 23.775], [2.231, 4.509, 23.777], [2.692, 9.548, 18.292], [10.314, 7.016, 17.99], [7.484, 9.44, 21.956], [4.253, 8.136, 17.916], [7.497, 1.76, 19.524], [3.495, 3.901, 12.097], [5.726, 1.703, 23.726], [5.589, 7.893, 15.409], [2.229, 6.951, 23.715], [0.453, 1.986, 19.228], [5.731, 6.954, 23.717], [3.98, 5.658, 23.346], [4.036, 6.716, 15.924], [3.978, 4.185, 21.957], [9.229, 9.757, 23.778], [9.233, 1.701, 23.726], [2.583, 4.281, 18.076], [2.478, 8.256, 19.963], [7.386, 6.51, 19.747], [2.228, 1.699, 23.728], [7.658, 3.739, 13.932], [5.728, 4.513, 23.772], [6.044, 9.19, 18.403], [5.727, 2.556, 20.118], [5.911, 4.062, 13.096], [2.229, 3.068, 22.252], [0.481, 6.91, 21.762], [3.981, 6.911, 21.762], [2.234, 9.756, 23.773], [5.695, 5.583, 19.766], [9.234, 6.952, 23.719], [1.955, 5.206, 16.37], [0.85, 3.206, 17.709], [0.481, 1.658, 21.77], [1.976, 0.613, 19.325], [9.002, 5.332, 19.792], [9.229, 3.07, 22.251], [4.034, 6.767, 19.535], [3.978, 1.66, 21.77], [5.734, 8.322, 22.243], [6.864, 2.073, 14.933], [3.983, 0.406, 23.353], [3.986, 9.438, 21.959], [7.008, 2.087, 17.604], [3.888, 1.771, 19.655], [0.481, 4.185, 21.96], [3.897, 2.893, 14.487], [4.868, 1.68, 16.106], [0.672, 3.672, 15.334], [5.338, 0.396, 10.548], [2.755, 10.128, 13.574], [2.224, 1.98, 12.882], [7.489, 7.766, 18.128], [1.378, 1.78, 14.825], [5.831, 7.298, 11.251], [1.114, 0.724, 11.679], [8.824, 3.53, 12.396], [9.365, 9.106, 18.333], [10.302, 5.65, 14.944], [3.904, 2.755, 17.873], [2.552, 7.904, 15.553], [9.41, 9.867, 12.297], [6.75, 10.061, 16.468], [1.57, 10.249, 15.355], [5.726, 8.124, 20.114], [0.792, 6.989, 16.191]]}, "structure_after_r2SCAN": {"cell_angstrom": [10.5, 10.5, 29.0], "elements": "O O O Si O Si O Si O O O Si Si O Si O Si O O Si O O O Si Si O O O Si Si O Si O Si O Si O Si O Si O O Si O Si O O O O Si O O O O O O O O O O Si O Si O Si O O O O O Si O O O O O Hf O Hf Hf Hf Hf O O O O Hf O O Hf O O Hf O O Hf O O Hf O O O Hf O O O O Hf O Hf Hf O O O Hf O Hf O Hf O Hf O O Hf O O O O O O O O O O Hf Hf O Hf O Hf O O Hf O O Y Tm Tm O Tm O O Y O O Y O O O O O Y O Tm", "tags": "00010110010111000001011011011100011010101001101101001010110000110101000111112111221121212222221222112111212122122211121211122221211211212212211211111111111111111111", "positions_angstrom": [[5.747, 2.725, 7.566], [1.735, 3.892, 5.597], [0.318, 4.396, 7.744], [6.302, 3.059, 9.053], [6.294, 5.914, 7.426], [4.429, 4.281, 13.361], [2.467, 4.428, 9.536], [0.259, 4.372, 6.116], [9.318, 0.576, 5.336], [7.502, 9.339, 13.732], [5.131, 6.697, 5.33], [10.577, 10.408, 10.995], [0.957, 4.946, 9.155], [9.176, 3.261, 15.244], [8.843, 1.992, 5.996], [10.344, 5.91, 5.713], [7.461, 5.685, 8.528], [9.013, 8.357, 5.976], [1.593, 8.544, 7.7], [4.297, 10.339, 12.982], [6.5, 4.325, 5.375], [5.548, 8.91, 9.661], [0.901, 3.858, 12.837], [5.953, 2.95, 5.977], [1.414, 8.126, 9.271], [5.113, 9.257, 12.125], [3.918, 0.04, 8.562], [10.501, 4.332, 10.297], [10.233, 4.429, 11.881], [4.153, 8.856, 8.892], [9.634, 3.344, 5.506], [9.035, 6.769, 6.178], [1.346, 0.962, 8.368], [9.405, 6.435, 13.672], [5.206, 10.527, 14.352], [6.416, 5.857, 5.797], [0.447, 8.997, 10.222], [2.049, 9.017, 6.217], [4.973, 3.633, 9.82], [10.226, 0.905, 8.399], [7.222, 6.455, 9.908], [4.352, 7.884, 7.669], [3.193, 3.701, 6.325], [1.005, 6.57, 9.25], [6.33, 9.45, 14.863], [0.735, 9.336, 5.36], [2.923, 8.429, 9.839], [9.724, 1.182, 17.729], [9.304, 1.963, 7.565], [9.109, 9.533, 13.732], [8.743, 6.346, 7.75], [9.842, 10.011, 7.672], [9.976, 6.038, 12.21], [4.4, 3.028, 5.412], [4.358, 1.208, 12.077], [3.531, 5.275, 6.806], [6.769, 1.729, 9.784], [4.305, 6.092, 10.634], [7.236, 1.981, 5.661], [2.794, 10.474, 6.325], [9.833, 9.723, 6.072], [7.792, 6.409, 5.222], [3.82, 4.594, 10.437], [7.899, 5.911, 13.853], [3.943, 6.858, 6.433], [9.706, 0.773, 9.917], [7.516, 4.09, 8.845], [9.751, 8.032, 14.066], [2.828, 7.73, 5.619], [3.059, 2.506, 7.448], [2.815, 0.906, 7.677], [9.534, 10.472, 14.992], [3.322, 0.388, 16.404], [4.241, 5.86, 17.442], [1.068, 9.406, 17.106], [2.265, 5.925, 19.192], [0.631, 5.94, 23.046], [9.366, 2.896, 19.794], [8.415, 1.617, 15.986], [0.303, 6.652, 19.483], [2.382, 8.604, 21.941], [7.63, 5.941, 23.046], [4.226, 5.73, 14.058], [9.516, 8.314, 19.861], [7.632, 7.193, 21.462], [2.389, 3.301, 19.726], [9.38, 8.604, 21.944], [4.743, 0.32, 18.63], [7.629, 4.469, 21.658], [5.877, 3.353, 21.948], [0.63, 9.719, 21.658], [9.379, 4.793, 23.473], [7.632, 0.688, 23.052], [7.628, 1.942, 21.47], [7.627, 10.522, 18.966], [0.63, 0.687, 23.052], [5.885, 10.041, 23.473], [2.38, 4.791, 23.476], [2.813, 9.775, 18.062], [10.383, 7.225, 17.671], [7.633, 9.722, 21.655], [4.362, 8.354, 17.659], [7.643, 1.984, 19.247], [3.514, 4.012, 11.977], [5.875, 1.985, 23.424], [5.7, 8.027, 15.187], [2.378, 7.233, 23.414], [0.594, 2.213, 18.968], [5.88, 7.236, 23.416], [4.129, 5.94, 23.044], [4.113, 6.892, 15.684], [4.127, 4.467, 21.656], [9.378, 10.039, 23.476], [9.382, 1.983, 23.424], [2.718, 4.515, 17.808], [2.595, 8.488, 19.712], [7.534, 6.745, 19.463], [2.378, 1.981, 23.427], [7.697, 3.847, 13.746], [5.878, 4.795, 23.47], [6.162, 9.41, 18.131], [5.878, 2.799, 19.824], [5.96, 4.193, 12.883], [2.378, 3.35, 21.951], [0.63, 7.192, 21.461], [4.13, 7.193, 21.461], [2.383, 10.038, 23.471], [5.843, 5.827, 19.513], [9.383, 7.234, 23.418], [2.111, 5.43, 16.082], [0.994, 3.416, 17.436], [0.63, 1.94, 21.469], [2.127, 0.859, 19.086], [9.179, 5.609, 19.557], [9.378, 3.352, 21.95], [4.178, 6.992, 19.27], [4.127, 1.941, 21.469], [5.883, 8.604, 21.942], [6.949, 2.16, 14.677], [4.132, 0.688, 23.051], [4.135, 9.72, 21.658], [7.091, 2.274, 17.337], [4.036, 2.018, 19.366], [0.63, 4.467, 21.659], [3.958, 3.083, 14.353], [4.97, 1.832, 15.909], [0.77, 3.807, 15.155], [5.395, 0.419, 10.433], [2.772, 10.247, 13.381], [2.31, 2.104, 12.689], [7.596, 7.973, 17.84], [1.393, 1.898, 14.592], [5.869, 7.282, 11.248], [1.276, 0.831, 11.43], [8.87, 3.608, 12.246], [9.454, 9.324, 17.977], [10.317, 5.725, 14.779], [4.038, 2.998, 17.599], [2.661, 8.102, 15.308], [9.618, 9.997, 12.284], [6.867, 10.224, 16.218], [1.635, 10.406, 15.167], [5.867, 8.366, 19.835], [0.872, 7.176, 15.88]]}, "notes_on_the_results": {"known_limit": "Where our DFT code holds a lanthanide's 4f shell in the core, it uses pslibrary's PAW files with an added f projector. That projector was set by agreement with VASP, so a repeat in VASP isn't wholly independent. "}, "run_times": ["melt and quench of 2 cells with the learned potential PET-MAD, 64 runs (164 atoms): 2,358 to 5,002 s each on 4 vCPUs (AMD EPYC, Intel Xeon).", "r²SCAN relaxation in our DFT code, 128 runs (164 atoms): 153 to 1,364 s each on 16 vCPUs (AMD EPYC, Intel Xeon).", "HSE06 single point in our DFT code, 4 runs (164 atoms): 832 to 1,126 s each on 16 vCPUs (AMD EPYC, Intel Xeon)."]}